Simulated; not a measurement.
{"formula": "In2O3", "space_group": "Pbca", "property": "Seebeck coefficient against doping and temperature", "of": {"carriers": "holes"}, "method": {"name": "Boltzmann equation at a constant relaxation time, on HSE06's bands with spin–orbit coupling, as our own script fitted them to its levels and r²SCAN's", "program": "The DFT code and BoltzTraP2 26.3.1", "known_error": "In our only tests with gaps over 1 eV in r²SCAN, on three oxides and TiCoSb, whose gaps reach 2.2 eV, it fell short of all 14 measured coefficients, typically by a third. Our checks add no k-points between the lines that a note describes, so a value can occasionally be off by several times what they show, above all where many bands cross near an edge, as in a supercell."}, "notes": ["Each mass is that of one parabolic band with as many holes and the same conductivity or Seebeck coefficient.", "The values without an axis are for grains of all orientations side by side.", "While one sign of carrier conducts, the coefficient depends on how the relaxation time changes with energy, and not on its length. The second set of values has scattering in proportion to the density of states, which in doped crystals missed measurements by more, nearly always falling short, and sometimes had the wrong sign.", "Doping only moves the Fermi level in the static crystal's bands, which is crude at 10²¹ per cm³. Phonon drag and polarons are left out, and whether the crystal can be so doped or so heated isn't calculated.", "The remaining notes are on the crystal's structure and ground state.", "A real form can lie above another if it is made at high pressure or temperature. DFT can also misrank two forms, as r²SCAN puts rutile above anatase, and hcp Co above bcc.", "The gap of an oxide of Zn, Cd, In or tetravalent Sn in r²SCAN is often half the real one."], "caution": "Some of these results are doubtful; see the notes after them.", "structure": {"cell": {"a": 5.515, "b": 5.701, "c": 15.948}, "sites": [["In", "8c", 0.0001, 0.2026, 0.0707], ["In", "8c", 0.0025, 0.2432, 0.8182], ["O", "8c", 0.141, 0.1218, 0.2018], ["O", "8c", 0.1468, 0.6588, 0.5523], ["O", "8c", 0.2058, 0.5246, 0.8753]], "relaxed_in": "r²SCAN", "starting_structure": "a calculated one from the Materials Project"}, "values": {"net_doping_per_cm3": [1e+18, 1e+19, 1e+20, 1e+21], "seebeck_coefficient_microvolt_per_K": {"300 K": [833, 635, 437, 241], "600 K": [888, 690, 491, 293], "900 K": [919, 720, 522, 323]}, "seebeck_coefficient_with_scattering_by_density_of_states_microvolt_per_K": {"300 K": [783, 584, 387, 201], "600 K": [876, 677, 479, 284], "900 K": [921, 723, 525, 327]}, "seebeck_coefficient_by_axis_microvolt_per_K": {"a": {"300 K": [835, 637, 439, 242], "600 K": [884, 685, 487, 288], "900 K": [910, 712, 513, 314]}, "b": {"300 K": [840, 642, 444, 245], "600 K": [891, 693, 494, 296], "900 K": [924, 725, 527, 328]}, "c": {"300 K": [null, null, null, null], "600 K": [null, null, null, null], "900 K": [null, null, null, null]}}, "conductivity_over_relaxation_time_1e18_per_ohm_m_s": {"300 K": [0.0045, 0.045, 0.45, 4.3], "600 K": [null, null, null, null], "900 K": [null, null, null, null]}, "conductivity_over_relaxation_time_by_axis_1e18_per_ohm_m_s": {"a": {"300 K": [0.0038, 0.038, 0.38, 3.6], "600 K": [0.0025, 0.025, 0.25, 2.5], "900 K": [0.0019, 0.019, 0.19, 1.9]}, "b": {"300 K": [0.0056, 0.056, 0.56, 5.4], "600 K": [0.0039, 0.039, 0.39, 3.8], "900 K": [0.0031, 0.031, 0.31, 3.1]}, "c": {"300 K": [null, null, null, null], "600 K": [null, null, null, null], "900 K": [null, null, null, null]}}, "fermi_level_below_the_valence_band_top_eV": {"300 K": [-0.19, -0.13, -0.07, -0.01], "600 K": [-0.44, -0.32, -0.2, -0.08], "900 K": [-0.7, -0.52, -0.34, -0.16]}, "conductivity_mass_in_electron_masses": {"300 K": [6.2, 6.2, 6.3, 6.6], "600 K": [null, null, null, null], "900 K": [null, null, null, null]}, "seebeck_mass_in_electron_masses": {"300 K": [14, 14, 14, 14], "600 K": [11, 11, 11, 10], "900 K": [9.0, 9.0, 9.0, 8.8]}, "highest_power_factor_over_relaxation_time_1e10_W_per_m_K2_s": {"300 K": 25, "600 K": null, "900 K": null}, "doping_at_that_power_factor_per_cm3": {"300 K": 1e+21, "600 K": null, "900 K": null}, "seebeck_coefficient_at_that_power_factor_microvolt_per_K": {"300 K": 241, "600 K": null, "900 K": null}, "gap_of_these_bands_eV": 2.61}, "ground_state": {"method": "r²SCAN", "program": "dft", "energy_above_hull_meV_per_atom": 32, "magnetic_order": "none"}, "notes_on_the_results": {"notes": ["The holes are so heavy that they may hop rather than move in bands, which the calculation assumes.", "The bands are r²SCAN's, corrected by a fit to HSE06's own levels at 36 k-points. Near the edges the fit misses a point that is left out of it by about 4 meV, on average.", "The bands have a gap of 2.61 eV, against a gap of 1.71 eV in r²SCAN with spin–orbit coupling.", "The sums count the calculated bands' states within 1.2 eV of the band edges, with BoltzTraP2's limit on the Fermi function's argument (fd._FD_XMAX) set to 60. For the second set, our script finds the mean squared velocity at each energy in bins of 0.005 meV, on up to eight randomly shifted k-meshes.", "BoltzTraP2 interpolated the bands from 423 k-points that symmetry leaves distinct, and misses further points near the edges by about 3 meV. The crystal's lattice planes lie up to 15.9 Å apart, so each k-point near a band edge was put on a line of 16 across the zone, at right angles to those planes. As a check, the sums were repeated with lines of half as many, and with a Fourier series that is smoother from one line to the next, each time with other random shifts. That changes the given tables of Seebeck coefficients and conductivities by 5% or less, with a coefficient's size taken as at least 86 μV/K and at most 500. Any that it changes by over 5%, or doesn't give, is null, as is an axis's coefficient wherever its conductivity is. So is any mass or power factor that rests on one, or itself changes by over 10%, or whose best doping isn't settled.", "The highest power factor is sought among the dopings of 10¹⁷ to 10²¹ per cm³ that give the coefficient the carriers' own sign, and leave the Fermi level within 0.5 eV of the gap. At 300 K it is still rising at one of those limits.", "The remaining notes are on the crystal's structure and ground state.", "The crystal lies 32 meV per atom above another structure of this formula, a measured one (COD 2310009) in space group Ia-3."]}, "run_times": {"this_property": ["r²SCAN+SOC single point with band energies, 6 runs (40 atoms, 18 k-points): from 28 s (bands at 9 k-points) to 76 s (bands at 28 k-points) on 16 vCPUs, summing to 5.2 min.", "Gaussian-process model of a hybrid's correction to the bands, 3 runs: 1 to 2 s each on 4 vCPUs (AMD EPYC), summing to 4 s.", "HSE06+SOC single point with band energies, 5 runs (40 atoms, 12 k-points, bands at 6 k-points, light settings): 8.7 to 11 min each on 8 vCPUs (Intel Xeon), summing to 50 min.", "r²SCAN+SOC single point with band energies, 7 runs (40 atoms, 18 k-points): from 77 s to 5.6 min (both of those: bands at 48 k-points) on 16 vCPUs (Intel Xeon), summing to 21 min.", "BoltzTraP2, band interpolation and Boltzmann transport, 3 runs (40 atoms, 34 bands): from 20 s (230 irreducible k-points) to 29 s (423 irreducible k-points) on 4 vCPUs (AMD EPYC), summing to 77 s.", "Together these used 14 vCPU-hours."]}}